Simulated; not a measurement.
{"formula": "KCl", "space_group": "Fm-3m", "property": "the electronic and static permittivities, Born charges and optical vibrations at Γ", "method": {"name": "the dielectric response, starting from the crystal as relaxed in r²SCAN+D4", "program": "our DFT code", "run_in": "r²SCAN+D4", "as_run": ["Our DFT code calculated the response to a field by perturbation theory in r²SCAN, and the vibrations at Γ from displacements in r²SCAN+D4, for the relaxed crystal."], "by_quantity": ["birefringence: r²SCAN, of the electrons alone, at long wavelengths; in size", "electronic permittivity: r²SCAN", "refractive index: r²SCAN, of the electrons alone, at long wavelengths"], "in_general": "Perturbation theory gives the electronic permittivity and, except in most magnets, the Born charges. Where it can't take the ground state's functional, another stands in. Harmonic vibrations give the ions' part. Against measurements, r²SCAN's electronic permittivity was typically 5% off (HSE06's 2%), at worst 31% high or 66% low, and the top frequency 3%. Across 120 crystals, r²SCAN's static permittivity was typically 4% off below 20, and 21% above. Our DFT code gives the electrons' response and force constants. A repeat uses VASP. Our own scripts take slopes where runs give only forces or Berry phases, impose symmetry and sum rules, find the modes, and apply Gonze and Lee's formulas."}, "notes": ["Our DFT code calculated the response to a field by perturbation theory in r²SCAN, and the vibrations at Γ from displacements in r²SCAN+D4, for the relaxed crystal."], "structure": {"cell": {"a": 6.269}, "sites": [["K", "4a", 0, 0, 0], ["Cl", "4b", 0.5, 0.5, 0.5]], "relaxed_in": "r²SCAN+D4", "starting_structure": "a measured one from the Crystallography Open Database"}, "values": {"electronic_permittivity": "2.26 (in r²SCAN)", "static_permittivity": 4.6, "refractive_index": "1.503 (in r²SCAN)", "birefringence": "0 (in r²SCAN)", "lowest_optical_vibration_at_Γ_in_cm⁻¹": 149, "highest_vibration_at_Γ_without_the_longitudinal_shift_in_cm⁻¹": 149, "highest_vibration_at_Γ_with_the_longitudinal_shift_in_cm⁻¹": 213}, "notes_on_the_results": {"notes": ["Electronic permittivity ε∞, with the ions held: 2.26. Well below the gap and above the vibrations, the mean gives a refractive index of 1.503.", "Born charges in e, as means over directions: K +1.11, Cl −1.11.", "Static permittivity, with the ions free and the cell held: 4.64. The ions' part comes from the vibration at 149 cm⁻¹, whose kinetic energy is 52% Cl and 48% K.", "Optical vibrations at Γ, without the longitudinal shift, in cm⁻¹: 149* (×3). Those marked * are infrared-active. With the field that a long polar wave brings, the highest frequency in any direction is 213 cm⁻¹."]}, "run_times": {"this_calculation": ["Our DFT code, r²SCAN+D4 finite-difference Γ-point phonons with their ground state (2 atoms, 5×5×5 k-mesh): 9 s on 4 vCPUs (Intel Xeon).", "Our DFT code, r²SCAN DFPT permittivity and Born charges with their ground state (2 atoms, 5×5×5 k-mesh): 8 s on 4 vCPUs (Intel Xeon).", "Together these used 68 vCPU-seconds."]}}